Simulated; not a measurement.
{"formula": "NaMgH3", "space_group": "Pnma", "property": "lattice thermal conductivity", "of": {"temperature_K": 600}, "method": {"name": "the phonons' Boltzmann equation with three-phonon, four-phonon and isotope scattering, and wave-like tunnelling between branches, on forces from r²SCAN", "program": "The DFT code, phono3py 4.13 and FourPhonon 1.3, with our own scripts for the force constants", "known_error": "In our tests near 300 K, some in PBEsol, crystals that were too anharmonic for this method or had imaginary modes came out at 0.3 to 4 times the measured value."}, "notes": ["Wavevectors q are in the reciprocal axes of the conventional cell.", "The remaining notes are on the crystal's structure and ground state.", "The gap in r²SCAN is typically 20 to 30% too narrow, by our tests."], "caution": "Some of these results are doubtful; see the notes after them.", "structure": {"cell": {"a": 5.414, "b": 7.604, "c": 5.333}, "sites": [["Na", "4c", 0.0317, 0.25, 0.494], ["Mg", "4a", 0, 0, 0], ["H", "4c", -0.0245, 0.25, 0.92], ["H", "8d", 0.2074, 0.5418, 0.7062]], "relaxed_in": "r²SCAN", "starting_structure": "a measured one, of the deuterated compound, from the Crystallography Open Database"}, "values": {"conductivity_W_per_m_K": null}, "ground_state": {"method": "r²SCAN", "program": "dft", "energy_above_hull_meV_per_atom": 0, "magnetic_order": "none"}, "notes_on_the_results": {"notes": ["The conductivity isn't settled, since at 600 K the calculated widths of its phonons are on average 11.0% of their frequencies, and we trust this perturbation theory only up to 8%. The fitted force constants give no imaginary phonon.", "The solution itself came to 3.02 W/(m K), as a mean over directions. That and the figures below may be far off, and count as no values. In our tests, crystals that were too anharmonic mostly came out at 0.4 to 0.9 times their measured conductivities, but CuI at 4 times. The force constants were fitted to the forces in 70 randomly displaced supercells, with Born charges found by perturbation theory with r²SCAN.", "By direction, the solution came to 3.06 W/(m K) along a, 3.11 along b and 2.89 along c.", "The heat capacity is 3.01 MJ/(m³ K). In displacements as large as classical thermal motion's, the cubic forces are 30% of the harmonic ones. The strongest bonds set that figure, which says little of a loosely held atom. Over all the modes, most of which carry little heat, the phonons' widths are on average 11.0% of their frequencies. Four-phonon collisions make 24% of the scattering of those that carry the heat.", "Half of the heat is carried by phonons below 81 cm⁻¹, and nine tenths below 491, in a spectrum that reaches 1490 and whose widest gap runs from 982 to 1127. Half is carried by free paths of over 13 nm, in modes that hold 0.56% of the heat capacity. Half is carried by phonons that are faster than 4.0 km/s, and half by those that live longer than 2.9 ps. These medians follow whichever modes still carry the heat, so more scattering can raise them.", "By frequency, in steps of 100 cm⁻¹ from zero, the shares of the heat are 61, 13, 14, 0, 2, 3, 2 and 2%, with 3% above 800. By branch, counted from the lowest at each wavevector, the first 6 carry 21, 21, 25, 1, 1 and 0%, and the other 54 together 32%.", "These are the 8 modes with the largest shares of the heat on this mesh of 315 wavevectors, each with its number of equivalent wavevectors, its frequency, speed and lifetime, and their joint share: branch 3 at q = (0, 0, 1/9), ×2, 50 cm⁻¹, 7.0 km/s, 10 ps, 4.0%; branch 3 at q = (0, 1/5, 0), ×2, 60 cm⁻¹, 6.6 km/s, 8.0 ps, 3.8%; branch 3 at q = (1/7, 0, 0), ×2, 63 cm⁻¹, 6.6 km/s, 7.8 ps, 3.8%; branch 3 at q = (1/7, 0, 1/9), ×4, 76 cm⁻¹, 6.3 km/s, 5.0 ps, 3.5%; branch 3 at q = (1/7, 1/5, 0), ×4, 91 cm⁻¹, 6.6 km/s, 3.6 ps, 2.9%; branch 3 at q = (1/7, 1/5, 1/9), ×8, 101 cm⁻¹, 6.2 km/s, 2.3 ps, 2.7%; branch 3 at q = (0, 1/5, 1/9), ×4, 81 cm⁻¹, 6.8 km/s, 3.2 ps, 2.5%; branch 2 at q = (1/7, 0, 0), ×2, 43 cm⁻¹, 4.7 km/s, 9.3 ps, 2.3%. The modes nearest Γ also stand for the longer waves that the mesh misses, so their shares, and those of the lowest frequencies, depend on the mesh. The four-phonon rates are sampled at random, so the lifetime and share of a mode that is scattered mostly that way can be far off.", "It would be 25% higher without four-phonon scattering, 1% higher with one isotope of each element, and the same by relaxation times, which treat every collision as resisting the flow. Tunnelling between modes gives 27% of it, or 0.81 W/(m K), which is left out of the shares of the heat above. Our own correction for the longest sound waves, which phono3py's mesh samples poorly, gives 13% of the conductivity. In grains of 100 nm, whose walls scatter every phonon, it is 2.63 W/(m K), or 87% as much. That includes 0.81 W/(m K) of tunnelling, which was calculated again with the walls' scattering added to the modes' widths. Of the heat in those grains, tunnelling aside, half is carried below 91 cm⁻¹ and nine tenths below 545, and the lowest three branches carry 60%. With tunnelling, the conductivity within such a grain is 2.67 W/(m K) along a, 2.70 along b and 2.53 along c. Tunnelling isn't calculated again for the mean values without four-phonon scattering and with one isotope of each element, but is held at 0.81 W/(m K).", "By the fitted force constants, the lowest optical mode at Γ is 116 cm⁻¹, moving the atoms mostly along a, with 85% of its kinetic energy on Na and 14% on Mg; and the lowest mode of the waves that double the cell, at q = (0, 1/2, 0), is 94 cm⁻¹, moving the atoms mostly along a, with 66% of its kinetic energy on Na and 31% on Mg. A mode can be low because its atoms are heavy, so these shares needn't show which atom is held most loosely.", "At 600 K its phonons are strongly damped. Heat then also shifts their frequencies, which is left out, and can change the value by a third or more. Hydrogen's zero-point motion is large, and its effect on the force constants is left out. In our test, r²SCAN gave LiH 1.5 times its measured conductivity, and NaH 3 times a pressed pellet's.", "A separate calculation of its harmonic spectrum, by frozen waves, found no imaginary mode at its own wavevectors."]}, "run_times": {"this_property": ["Drawing of randomly displaced supercells: 2 s on 4 vCPUs (AMD EPYC).", "r²SCAN single point, 74 runs: from 5 s (60 atoms, 9 k-points) to 20 s (100 atoms, 18 k-points) on 16 vCPUs, summing to 13 min.", "r²SCAN DFPT permittivity and Born charges with their ground state (20 atoms, 36 k-points, further k-points of its own for the field's response): 11 s on 16 vCPUs (AMD EPYC).", "phono3py and FourPhonon, phonon Boltzmann transport with three-phonon scattering and randomly sampled four-phonon processes, after a fit of force constants to given forces (20 atoms, 315 three-phonon q-points): 3.8 min on 16 vCPUs (AMD EPYC).", "Together these used 4.5 vCPU-hours."]}}